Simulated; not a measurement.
{"formula": "EuAg2SnSe4", "space_group": "I222", "property": "effective masses", "method": {"name": "r²SCAN+rVV10 without spin–orbit coupling or phonons, as the bare bands' conductivity masses, averaged over each edge's carriers at 300 K", "program": "The DFT code and BoltzTraP2 26.3.1", "known_error": "Our tests don't cover masses that fail their checks, or that are from a gap under 0.1 eV."}, "notes": ["Carrier masses, by BoltzTraP2 on the DFT code's bands in r²SCAN+rVV10 without spin–orbit coupling, whose gap is 0.07 eV. They are averaged over the carriers in all of a band edge's valleys at 300 K, with one relaxation time. The figures in these notes are only a guide, and aren't given as values.", "r²SCAN+rVV10 puts europium's filled 4f states too high, so the holes here may be theirs where a real crystal's aren't.", "The remaining notes are on the crystal's structure and ground state.", "r²SCAN can make the volume of a compound of divalent Eu 5% too small.", "r²SCAN puts europium's filled 4f states too high, so the real gap may be much wider than r²SCAN's.", "r²SCAN+rVV10 can choose the wrong magnetic order, or give one to a crystal that really has none."], "caution": "Some of these results are doubtful; see the notes after them.", "values": {"electron_mass_mₑ": null, "hole_mass_mₑ": null}, "structure": {"cell": {"a": 7.207, "b": 7.322, "c": 7.861}, "sites": [["Ag", "4i", 0, 0, 0.3139], ["Eu", "2b", 0.5, 0, 0], ["Sn", "2d", 0, 0.5, 0], ["Se", "8k", 0.2048, 0.2981, 0.1832]], "relaxed_in": "r²SCAN+rVV10", "starting_structure": "a calculated one, made by putting other elements into a structure from the Materials Project or the Crystallography Open Database and relaxing it with the learned potential PET-OMat"}, "ground_state": {"method": "r²SCAN+rVV10", "program": "dft", "energy_above_hull_meV_per_atom": 43, "magnetic_order": "antiferromagnetic", "kind_of_order_is_decided_in_this_method": false}, "notes_on_the_results": {"notes": ["Electrons: 0.17 mₑ along a, 0.28 along b and 0.42 along c, with a harmonic mean of 0.26. Their density-of-states mass, with all bands and valleys, is 0.26 mₑ. At the edge's own wavevector, the next band of its spin lies 0.33 eV higher. Among the states within 0.1 eV of the edge, that vertical distance falls to about 0.27 eV.", "Holes: 0.57 mₑ along b, 0.64 along a and 2.08 along c, with a harmonic mean of 0.79. Their density-of-states mass, with all bands and valleys, is 0.66 mₑ. At the edge's own wavevector, the next band of its spin lies 0.20 eV lower. Among the states within 0.1 eV of the edge, that vertical distance falls to about 0.10 eV.", "The magnetic cell is twice as large as the crystal's primitive cell. That folds the bands, so the next band can be the same one, brought from another wavevector.", "With a gap under 0.1 eV the masses are unsure, since a slight error in the levels could close it, or change a light mass greatly.", "The remaining notes are on the crystal's structure and ground state.", "The magnetic order is undecided, since the lowest states are too close to rank with confidence."]}, "run_times": {"this_property": ["r²SCAN+rVV10 single point with band energies, 6 runs (16 atoms, 250 k-points, spin-polarised): from 2.0 min (bands at 35 k-points) to 8.4 min (bands at 320 k-points) on 16 vCPUs (Intel Xeon), summing to 25 min.", "BoltzTraP2, band interpolation and Boltzmann transport (16 atoms, 20 bands, 342 irreducible k-points): 16 s on 4 vCPUs (AMD EPYC).", "Together these used 6.8 vCPU-hours."]}}